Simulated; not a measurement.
{"formula": "Y8Rh5C12", "space_group": "C2/m", "property": "pair of antisites", "of": {"defect": "Rh and Y on each other's sites", "charge": 0}, "method": {"name": "r²SCAN supercell, relaxed in a fixed cell", "program": "dft", "known_error": "It wasn't checked against measurement; in our tests larger cells changed it by up to 0.52 eV, and may change it by more where the two atoms aren't neighbours or leave their sites."}, "notes": ["Two nearby atoms of unlike elements, from among Rh and Y, were exchanged in a supercell of 100 atoms that repeats every 10.3 Å, and all atoms were relaxed in the fixed cell.", "An element's sites are numbered in the order in which the structure lists them."], "structure": {"cell": {"a": 27.878, "b": 3.559, "c": 7.392, "beta": 93.52}, "sites": [["Y", "4i", 0.2937, 0, 0.8809], ["Y", "4i", 0.3004, 0, 0.391], ["Y", "4i", 0.4122, 0, 0.1713], ["Y", "4i", 0.4536, 0, 0.7057], ["Rh", "2a", 0, 0, 0], ["Rh", "4i", 0.1091, 0, 0.4876], ["Rh", "4i", 0.117, 0, 0.1262], ["C", "4i", 0.0231, 0, 0.7557], ["C", "4i", 0.0482, 0, 0.6143], ["C", "4i", 0.1591, 0, 0.8833], ["C", "4i", 0.168, 0, 0.3466], ["C", "4i", 0.2069, 0, 0.8704], ["C", "4i", 0.2158, 0, 0.3673]], "relaxed_in": "r²SCAN", "starting_structure": "a calculated one from the Materials Project"}, "values": {"energy_to_exchange_two_nearby_atoms_eV": 3.52}, "ground_state": {"method": "r²SCAN", "program": "dft", "energy_above_hull_meV_per_atom": 0, "magnetic_order": "none"}, "notes_on_the_results": {"notes": ["The cheapest pair that stays exchanged is Rh3–Y3 (2.91 Å), whose exchange takes 3.52 eV.", "The mean distance to the atoms that were nearest to each site goes from 2.15 to 2.73 Å with Y on Rh3's site (2 C, which end at 2.56 to 2.90 Å) and from 2.61 to 2.67 Å with Rh on Y3's site (6 C, which end at 2.03 to 3.25 Å). Those atoms are each site's nearest before the swap, and needn't be so afterwards. The distances that shorten by 0.4 Å or more, to under 3.6 Å, are 2 Rh–Y from 3.58 to 2.77 Å, 1 Rh–Y from 3.34 to 2.85 Å, 1 C–Rh from 2.68 to 2.03 Å, 1 Y–Y from 4.11 to 3.55 Å, 1 C–Y from 2.96 to 2.51 Å, 1 Rh–Y from 3.83 to 3.32 Å and 9 more, which may include new bonds. In all, 1 Rh and 2 Y move by 0.8 to 1.0 Å.", "A learned potential (PET-OMat) gave DFT its first guesses, and found no other low minimum by pushing the atoms around this pair, leaving aside any in which it goes back. Also relaxed: Rh2–Y2 (3.17 Å) from its first guess, at the same energy; Rh1–Y3 (3.34 Å), 0.19 eV higher; Rh2–Y2 (3.17 Å) from a pushed guess, 0.20 eV higher; Rh1–Y4 (3.04 Å), 0.65 eV higher; Rh2–Y3 (3.17 Å) from a pushed guess, 0.75 eV higher; Rh3–Y4 (5.85 Å) from its first guess, 1.43 eV higher; Rh3–Y4 (5.64 Å), 1.51 eV higher; Rh3–Y4 (5.85 Å) from a pushed guess, 1.55 eV higher; Rh3–Y1 (5.35 Å) from its first guess, 1.74 eV higher; Rh3–Y1 (5.89 Å), 2.02 eV higher; Rh3–Y1 (5.35 Å) from a pushed guess, 2.05 eV higher; Rh2–Y4 (5.77 Å) from its first guess, 2.10 eV higher; and 1 more. Part of that comparison is only on the relaxation's coarser k-points. Rh3–Y4 (2.98 Å), Rh3–Y1 (3.06 Å), Rh2–Y4 (2.82 Å) and Rh2–Y4 (5.04 Å) don't count, since on relaxing one of the two atoms goes back to its own site, or to another site of its element, or a like atom takes the site that it left. But the exchange of Rh3–Y4 (2.98 Å) then leaves another defect, with an atom of Rh 3.2 Å from the nearest Rh site. That takes only about 2.8 eV, on the relaxation's k-points and with no further check, so the crystal may disorder more easily than its swap suggests. Further pairs were relaxed only with that potential, which puts Rh3–Y2 (4.92 Å), Rh2–Y1 (4.34 Å), Rh3–Y2 (4.49 Å) and 3 more higher, though it can misrank them."]}, "run_times": {"this_property": ["The learned potential PET-OMat, relaxations of a supercell with an antisite pair, 2 runs (100 atoms): 2.3 min (14 defect positions) and 2.8 min (6 defect positions) on 16 vCPUs (AMD EPYC).", "r²SCAN relaxation in a fixed cell, 23 runs (100 atoms, 12 k-points): from 1.9 min (7 steps) to 15 min (17 steps) on 16 vCPUs (Intel Xeon), summing to 1.9 h.", "r²SCAN single point, 48 runs: from 2.2 min (100 atoms, 12 k-points, spin-polarised) to 17 min (100 atoms, 108 k-points) on 16 vCPUs (Intel Xeon), summing to 3.5 h.", "r²SCAN single point (25 atoms, 48 k-points): 32 s on 4 vCPUs (Intel Xeon).", "Together these used 88 vCPU-hours.", "Its runs, timed or not, include those on the perfect crystal."]}}